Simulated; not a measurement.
{"material": "amorphous SiO₂/largely crystalline HfO₂ with an oxide layer of 75% Sc and 25% Mg", "family": "dipole layers between amorphous silica and largely crystalline hafnia", "design": {"dopant": "Mg", "codopant": "Sc", "share": 75}, "added_cations_1e14_per_cm2": {"Mg": 1.81, "Sc": 5.44}, "method": "Learned potentials made this structure. NEP89 quenched the two films, and PET-MAD relaxed them, and then, with every mass set to 25 u, melted the middle of the stack at 5000 K, held it at 3200 K for 4.5 ps, cooled it to 1400 K in 9 ps and then to 100 K, and relaxed it. r²SCAN at 500 eV (PAW, Γ point, dipole correction) then relaxed it for up to 12 steps, towards 0.12 eV/Å. Atoms tagged 0 stayed where the potentials put them, and those tagged 2 moved as one body. The undoped stacks' and crystalline oxides' values were calculated beforehand in the DFT code, with the same PAW files. A threshold shift is the vacuum step of a blank, which is the same stack with a layer of HfO₂, less this stack's.", "check_against_measurements": "This method missed its check: for six elements, differences between mean shifts were 0.32 V off, where 0.25 was allowed and predicting no change gives 0.44. That supports a large change's direction, and not its size. The other quantities are unchecked. Measured with Sc alone, in other stacks: −0.05 V for a whole film of its oxide, with fixed charge taken out (Adachi et al., ECS Transactions 11(4), 157, 2007).", "limits": "There is no silicon channel, gate metal or fixed charge, and the layer was put at the interface by hand. The potentials have no explicit long-range electrostatics. PET-MAD's energies favour large dipoles more than r²SCAN's do, so it probably exaggerates differences between layers. The slab's free faces can set its gap. The melt's height is fixed by an assumed volume for each oxide, which the added thickness mostly repeats.", "note": "This is one small glass. Its step scatters from glass to glass by 0.6 to 1.2 V, depending on the layer, so only the mean of many is a prediction. A state's shares are as the DFT code divides it among the atoms, and another division would give other shares.", "zero_of_the_shifts": "The blank only adds HfO₂ to HfO₂, which should shift nothing, yet its vacuum step lies 0.26 ± 0.05 V from that of the stack with no layer, for an unknown cause. So the zero of these shifts is unsure by about that much, and those from the blank were mostly more negative than the measured ones. This layer's mean shift is negative from the blank and positive from the stack with no layer, so the calculation doesn't show which way it moves a threshold.", "threshold_shift_of_all_cells_V": {"mean": -0.183, "standard_error": 0.07, "cells": 128, "mean_from_the_stack_with_no_layer": 0.082}, "r2SCAN": {"vacuum_step_hafnia_less_silica_eV": -1.539, "slab_gap_eV": 3.795, "highest_filled_state_shares": {"O": 0.95, "Si": 0.02, "Hf": 0.01, "Mg": 0.0, "Sc": 0.01}, "lowest_empty_state_shares": {"O": 0.37, "Si": 0.0, "Hf": 0.57, "Mg": 0.0, "Sc": 0.05}, "threshold_shift_V": 0.077, "largest_force_left_eV_per_angstrom": 0.034, "dopants": {"Mg": {"effective_coordination_number": 4.33, "oxygen_bond_angstrom": 2.07, "share_of_its_oxygens_on_Si": 0.67, "share_of_its_oxygens_on_Hf": 0.17}, "Sc": {"effective_coordination_number": 4.13, "oxygen_bond_angstrom": 2.01, "share_of_its_oxygens_on_Si": 0.36, "share_of_its_oxygens_on_Hf": 0.59}}, "Si_O_Si_bridges": 38, "oxygens_on_one_Si": 20, "O_O_bonds": 0}, "structure_from_the_learned_potentials": {"cell_angstrom": [10.5, 10.5, 29.0], "elements": "O Si O O O O O O O O O O O Si Si Si O O Si Si O O O O Si Si O Si Si O Si O Si O O O O Si O Si Si O O O Si O O O O O Si O O O O O O O Si O Si O Si O O Si Si Si Si O O O Hf O O Hf Hf O O O O O O O O O O O O Hf O O O Hf O Hf O O O O O O Hf O Hf O O Hf Hf Hf O O Hf O O O Hf Hf O O O O Hf O Hf Hf O Hf O Hf O Hf O O Hf Hf O O O Hf O O O Hf Mg Sc O O O Sc O Sc Sc Sc O O O Sc O O O O Mg", "tags": "0110011100010000110011011111000110010011100000101001011000011110001100111112112222211121222111121121222111221121222211221121212211222112221112121111111111111111111", "positions_angstrom": [[9.02, 7.674, 6.316], [9.063, 4.889, 14.526], [3.395, 6.988, 11.115], [6.569, 7.898, 8.925], [5.704, 0.952, 7.967], [6.729, 8.422, 15.376], [9.256, 4.809, 12.835], [2.652, 1.817, 9.827], [7.184, 9.766, 6.378], [5.627, 4.313, 5.749], [6.888, 3.154, 7.634], [1.503, 0.361, 12.998], [9.786, 10.264, 6.275], [10.114, 6.482, 6.654], [3.222, 9.884, 6.596], [6.782, 3.162, 6.006], [8.72, 7.765, 13.37], [10.321, 5.8, 14.919], [4.653, 4.762, 7.015], [9.652, 3.538, 6.29], [5.724, 5.997, 10.62], [0.905, 6.338, 10.669], [3.261, 10.345, 8.148], [5.161, 2.739, 9.981], [4.892, 6.765, 11.755], [2.358, 6.126, 10.036], [1.662, 9.715, 10.194], [8.486, 2.981, 16.733], [9.175, 4.836, 8.912], [6.327, 1.685, 5.515], [5.993, 0.391, 6.443], [6.968, 9.81, 10.444], [5.364, 8.866, 16.166], [0.166, 2.249, 6.148], [3.303, 5.57, 6.591], [7.625, 1.265, 14.596], [5.41, 5.811, 7.981], [2.508, 6.942, 7.008], [4.252, 9.95, 11.331], [7.801, 1.098, 12.994], [7.835, 8.681, 9.664], [2.224, 7.022, 8.6], [3.272, 8.268, 6.515], [9.987, 6.098, 8.246], [8.67, 9.215, 6.806], [1.891, 0.118, 5.974], [8.914, 7.855, 10.532], [4.352, 3.371, 7.852], [0.181, 2.643, 12.526], [10.084, 5.055, 5.843], [0.534, 0.724, 6.678], [9.556, 4.1, 10.38], [1.067, 7.062, 6.296], [4.871, 10.226, 15.438], [6.351, 0.382, 12.632], [8.748, 9.251, 8.428], [8.274, 3.358, 5.434], [9.363, 3.619, 7.873], [5.638, 2.512, 8.44], [3.412, 3.426, 11.846], [5.809, 9.79, 11.586], [8.084, 2.511, 12.141], [9.402, 3.438, 11.893], [4.597, 10.316, 5.875], [0.81, 0.624, 8.307], [6.348, 6.304, 9.181], [3.532, 3.145, 10.302], [1.019, 1.772, 13.665], [2.168, 0.381, 9.197], [7.698, 5.417, 9.176], [0.744, 8.338, 12.35], [2.932, 4.634, 9.699], [0.163, 0.271, 16.776], [7.61, 5.556, 14.744], [7.288, 9.238, 19.95], [1.942, 0.989, 23.133], [1.881, 7.765, 19.063], [1.529, 9.555, 18.033], [3.691, 7.388, 23.565], [3.691, 10.195, 23.506], [7.19, 10.196, 23.513], [7.193, 2.138, 23.564], [3.692, 4.945, 23.511], [6.714, 1.249, 19.197], [6.961, 3.896, 19.837], [3.776, 3.627, 19.916], [8.932, 4.992, 21.557], [0.001, 9.073, 15.61], [8.941, 7.713, 21.75], [8.941, 0.991, 23.136], [5.44, 10.24, 21.552], [4.457, 7.523, 16.186], [3.319, 6.292, 19.208], [5.405, 10.13, 19.411], [7.661, 6.498, 19.647], [1.942, 6.24, 23.138], [0.189, 0.994, 19.701], [5.054, 5.984, 13.148], [8.931, 10.24, 21.552], [1.891, 7.068, 17.157], [7.19, 4.947, 23.519], [5.441, 4.991, 21.556], [5.443, 0.99, 23.137], [5.684, 9.238, 17.713], [5.374, 2.812, 18.598], [3.492, 9.09, 19.848], [3.692, 2.136, 23.563], [0.193, 3.576, 22.038], [2.085, 0.475, 19.297], [1.992, 4.607, 19.47], [1.939, 4.987, 21.555], [9.117, 9.815, 18.091], [3.694, 8.825, 22.035], [1.943, 2.461, 21.746], [5.442, 7.712, 21.752], [1.939, 10.236, 21.55], [8.867, 8.127, 19.204], [9.221, 5.109, 19.327], [0.19, 10.195, 23.503], [0.193, 7.388, 23.563], [0.156, 8.602, 19.991], [5.205, 4.863, 17.943], [0.192, 8.824, 22.034], [4.069, 1.134, 19.216], [7.192, 3.581, 22.04], [8.774, 0.738, 19.412], [7.193, 7.389, 23.566], [3.693, 3.576, 22.037], [0.161, 3.724, 19.946], [6.959, 7.204, 13.923], [0.194, 2.136, 23.562], [8.94, 6.242, 23.141], [5.444, 2.463, 21.752], [4.44, 2.286, 16.877], [3.644, 5.884, 16.974], [5.443, 6.241, 23.141], [8.942, 2.464, 21.749], [0.191, 4.946, 23.509], [0.57, 6.145, 19.436], [5.807, 1.53, 15.42], [5.209, 2.701, 14.081], [1.942, 7.71, 21.748], [2.18, 4.34, 17.556], [7.191, 8.83, 22.038], [9.968, 6.723, 12.162], [2.636, 2.893, 16.271], [5.797, 8.146, 12.182], [6.892, 2.671, 16.856], [2.201, 2.686, 14.293], [5.855, 5.622, 19.653], [9.226, 1.679, 17.422], [0.116, 7.18, 16.254], [2.422, 9.472, 12.007], [10.125, 9.436, 13.6], [9.33, 6.94, 17.732], [0.186, 1.158, 14.956], [9.056, 3.444, 15.266], [3.976, 4.04, 13.595], [9.004, 0.124, 12.615], [8.866, 4.22, 17.683], [3.495, 4.718, 15.427], [1.697, 1.465, 17.459], [0.322, 8.233, 10.18]]}, "structure_after_r2SCAN": {"cell_angstrom": [10.5, 10.5, 29.0], "elements": "O Si O O O O O O O O O O O Si Si Si O O Si Si O O O O Si Si O Si Si O Si O Si O O O O Si O Si Si O O O Si O O O O O Si O O O O O O O Si O Si O Si O O Si Si Si Si O O O Hf O O Hf Hf O O O O O O O O O O O O Hf O O O Hf O Hf O O O O O O Hf O Hf O O Hf Hf Hf O O Hf O O O Hf Hf O O O O Hf O Hf Hf O Hf O Hf O Hf O O Hf Hf O O O Hf O O O Hf Mg Sc O O O Sc O Sc Sc Sc O O O Sc O O O O Mg", "tags": "0110011100010000110011011111000110010011100000101001011000011110001100111112112222211121222111121121222111221121222211221121212211222112221112121111111111111111111", "positions_angstrom": [[9.02, 7.674, 6.316], [9.003, 5.132, 14.452], [3.401, 7.033, 11.08], [6.569, 7.898, 8.925], [5.704, 0.952, 7.967], [6.662, 8.691, 15.371], [9.194, 4.984, 12.782], [2.653, 1.83, 9.811], [7.184, 9.766, 6.378], [5.627, 4.313, 5.749], [6.888, 3.154, 7.634], [1.492, 0.545, 12.975], [9.786, 10.264, 6.275], [10.114, 6.482, 6.654], [3.222, 9.884, 6.596], [6.782, 3.162, 6.006], [8.656, 7.984, 13.385], [10.259, 6.064, 14.818], [4.653, 4.762, 7.015], [9.652, 3.538, 6.29], [5.74, 6.049, 10.639], [0.909, 6.418, 10.712], [3.261, 10.345, 8.148], [5.156, 2.755, 9.979], [4.894, 6.871, 11.725], [2.343, 6.161, 10.041], [1.656, 9.742, 10.212], [8.408, 3.342, 16.667], [9.175, 4.836, 8.912], [6.327, 1.685, 5.515], [5.993, 0.391, 6.443], [6.935, 9.881, 10.374], [5.282, 9.194, 16.101], [0.166, 2.249, 6.148], [3.303, 5.57, 6.591], [7.537, 1.461, 14.551], [5.41, 5.811, 7.981], [2.508, 6.942, 7.008], [4.212, 10.052, 11.288], [7.736, 1.271, 12.956], [7.813, 8.715, 9.66], [2.224, 7.022, 8.6], [3.272, 8.268, 6.515], [9.987, 6.098, 8.246], [8.67, 9.215, 6.806], [1.891, 0.118, 5.974], [8.89, 7.927, 10.568], [4.352, 3.371, 7.852], [0.159, 2.823, 12.5], [10.084, 5.055, 5.843], [0.534, 0.724, 6.678], [9.581, 4.158, 10.365], [1.067, 7.062, 6.296], [4.827, 10.566, 15.379], [6.319, 0.53, 12.536], [8.748, 9.251, 8.428], [8.274, 3.358, 5.434], [9.363, 3.619, 7.873], [5.638, 2.512, 8.44], [3.385, 3.481, 11.82], [5.777, 9.913, 11.517], [8.034, 2.684, 12.126], [9.365, 3.582, 11.884], [4.597, 10.316, 5.875], [0.81, 0.624, 8.307], [6.348, 6.304, 9.181], [3.52, 3.17, 10.281], [1.004, 1.966, 13.62], [2.168, 0.381, 9.197], [7.698, 5.417, 9.176], [0.722, 8.483, 12.386], [2.911, 4.665, 9.685], [0.053, 0.586, 16.719], [7.558, 5.795, 14.716], [7.184, 9.725, 19.854], [1.822, 1.501, 23.03], [1.771, 8.19, 18.958], [1.43, 9.962, 17.937], [3.571, 7.9, 23.462], [3.571, 10.707, 23.403], [7.07, 10.709, 23.411], [7.073, 2.65, 23.461], [3.572, 5.458, 23.408], [6.591, 1.685, 19.071], [6.843, 4.369, 19.728], [3.678, 4.115, 19.818], [8.812, 5.504, 21.454], [-0.131, 9.348, 15.596], [8.82, 8.225, 21.647], [8.821, 1.503, 23.033], [5.32, 10.752, 21.449], [4.317, 7.895, 16.021], [3.229, 6.735, 19.083], [5.282, 10.572, 19.311], [7.492, 6.958, 19.565], [1.822, 6.752, 23.035], [0.069, 1.418, 19.593], [5.027, 6.157, 13.15], [8.811, 10.753, 21.449], [1.761, 7.46, 17.055], [7.07, 5.46, 23.416], [5.321, 5.504, 21.454], [5.323, 1.502, 23.034], [5.527, 9.542, 17.673], [5.256, 3.251, 18.496], [3.37, 9.56, 19.759], [3.571, 2.648, 23.461], [0.072, 4.088, 21.935], [1.971, 0.906, 19.202], [1.871, 5.059, 19.369], [1.819, 5.5, 21.452], [8.988, 10.203, 18.008], [3.574, 9.338, 21.932], [1.822, 2.973, 21.643], [5.322, 8.225, 21.649], [1.819, 10.748, 21.448], [8.745, 8.551, 19.144], [9.073, 5.558, 19.208], [0.069, 10.707, 23.4], [0.072, 7.9, 23.461], [0.046, 9.061, 19.894], [5.082, 5.277, 17.801], [0.072, 9.337, 21.931], [3.95, 1.588, 19.129], [7.072, 4.093, 21.938], [8.648, 1.156, 19.31], [7.073, 7.901, 23.463], [3.572, 4.089, 21.934], [0.032, 4.201, 19.844], [6.891, 7.45, 13.923], [0.073, 2.648, 23.46], [8.82, 6.754, 23.038], [5.324, 2.975, 21.649], [4.348, 2.67, 16.785], [3.507, 6.259, 16.834], [5.323, 6.753, 23.039], [8.822, 2.977, 21.647], [0.07, 5.458, 23.406], [0.475, 6.6, 19.348], [5.747, 1.878, 15.372], [5.207, 3.003, 13.988], [1.822, 8.222, 21.645], [2.05, 4.741, 17.466], [7.071, 9.342, 21.935], [9.944, 6.881, 12.215], [2.521, 3.253, 16.214], [5.78, 8.276, 12.128], [6.813, 3.073, 16.756], [2.169, 2.901, 14.245], [5.687, 6.082, 19.523], [9.128, 2.046, 17.357], [-0.026, 7.458, 16.186], [2.395, 9.608, 12.043], [10.071, 9.645, 13.575], [9.213, 7.3, 17.71], [0.125, 1.393, 14.885], [9.022, 3.695, 15.196], [3.889, 4.261, 13.524], [8.953, 0.313, 12.574], [8.789, 4.608, 17.58], [3.359, 5.053, 15.318], [1.572, 1.853, 17.378], [0.309, 8.298, 10.207]]}, "run_times": ["melt and quench of 2 cells with the learned potential PET-MAD, 64 runs (163 atoms): 2,967 to 6,470 s each on 4 vCPUs (AMD EPYC, Intel Xeon).", "r²SCAN relaxation, 128 runs (163 atoms): 99 to 826 s each on 16 vCPUs (AMD EPYC, Intel Xeon).", "HSE06 single point, 4 runs (163 atoms): 669 to 952 s each on 16 vCPUs (Intel Xeon)."]}